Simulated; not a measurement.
{"formula": "BaNiPuO6", "space_group": "C2/c", "property": "altermagnetism and spin splitting", "method": {"name": "r²SCAN+U (U = 2.4 eV on Ni and 1 eV on Pu)", "program": "dft", "known_error": "Its classing of a given order agreed with a second analysis for all 137 antiferromagnets in our tests, so it is as sure as the calculated order and structure."}, "notes": ["The values leave out spin–orbit coupling.", "The remaining notes are on the crystal's structure and ground state.", "The moments on plutonium are the spins alone, without the orbital moment, which opposes the spin and is usually as large or larger. The real moments on plutonium, and their order, may be quite different, or they may vanish.", "In our tests on oxides, the gap in r²SCAN with a U missed measured ones by 0.5 eV on average, and was about as often too wide as too narrow.", "r²SCAN+U can choose the wrong magnetic order, or give one to a crystal that really has none."], "caution": "The crystal's structure or ground state is in some doubt; see the notes after the results.", "structure": {"cell": {"a": 5.34, "b": 8.838, "c": 11.793, "beta": 91.97}, "sites": [["Ba", "4a", 0, 0, 0], ["Ni", "4e", 0, 0.3204, 0.25], ["Pu", "4e", 0, 0.6556, 0.25], ["O", "8f", 0.1232, 0.4805, 0.3445], ["O", "8f", 0.1704, 0.1997, 0.8495], ["O", "8f", 0.1747, 0.1753, 0.339]], "relaxed_in": "r²SCAN+U (U = 2.4 eV on Ni and 1 eV on Pu)", "starting_structure": "a calculated one from the Alexandria database"}, "values": {"is_altermagnet": false, "largest_spin_moment_within_a_sphere_μB": 1.26}, "ground_state": {"method": "r²SCAN+U", "program": "dft", "energy_above_hull_meV_per_atom": 136, "magnetic_order": "antiferromagnetic"}, "notes_on_the_results": {"notes": ["In the calculated order, spins are parallel out to 2.96 Å, and opposed in all of the Ni–Pu pairs at 3.04 Å. The real crystal's pattern can be another.", "It isn't an altermagnet, since a translation takes one spin's atoms to the other's, which makes the two spins' bands the same at every k-point. None of the orders that were searched is one.", "The remaining notes are on the crystal's structure and ground state.", "The crystal's relaxation began in space group P-31c with 18 atoms in the primitive cell, and didn't keep that symmetry.", "Against the structure on which the magnetic orders were first compared, the lowest one's relaxation strains the crystal by up to 3.3% and shifts atoms by up to 0.17 Å."]}}